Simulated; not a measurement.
{"material": "3 layers of MoSi₂N₄, stacked as AbBcBbA BcCaCcB CbBaBbC", "series": ["3 layers of MoSi₂N₄: the stacking changes"], "method": "Plane-wave PAW DFT in VASP, with static nuclei and a dipole correction, for a free-standing stack. It's relaxed in r²SCAN+rVV10 at 550 eV and 15×15 k-points, and again in each of rev-vdW-DF2, optB86b-vdW and LDA, on that method's own lattice. The lattice is the lone layer's. HSE06-D3(BJ) gives single points on the r²SCAN+rVV10 structures, at 450 eV and 6×6 k-points. Levels are generalised Kohn–Sham ones, on the mesh and the lines of symmetry, or for HSE06 on its mesh and at the main method's edges and valleys. Spin–orbit coupling is left out unless it's named, and starts with spin were tried in r²SCAN+rVV10. Each layer's type of structure is assumed, and it may never have been made in that form. The stacking is chosen, and keeps its threefold symmetry. It needn't be the lowest. The FFT grids are set by hand, so that compared runs share them, and VASP warns wherever one is under its accurate size.", "definitions": "A stacking's letters are its planes' sites from the bottom, with capitals for the anions and a space between layers. Two layers are parallel if the sites run the same way from the first plane of each to its second. The binding energy is against the layers alone on the same lattice, per area of one interface, and a spacing is between the facing planes of atoms. The potential's step is the electrostatic potential in the vacuum above less that below, and so is positive where the dipole points up. An electron's vacuum level is that much higher below than above. The polarisation is the dipole per area, which is ε₀ times the step. The moved electrons are those that cross the middle of a gap as the layers are put together.", "known_errors": ["Against measurements, r²SCAN+rVV10's mean absolute error, as a share of their mean, is 16% for the steps of BN's and four dichalcogenides' parallel stacks of 2 to 6 layers (chiefly Wang et al., arXiv:2108.07659, and Cao et al., arXiv:2407.20303; 14 values, mostly too low; 18% in changes between like cases, with 13 of 16 the right way; mark met); 0.3% for hexagonal layers' lattice constants, against their bulk crystals' (11 values, mostly too high; 2.2% in changes between like cases, with 53 of 53 the right way; mark met); 1.6% for the distances between layers' middles, against their bulk crystals' (13 values, mostly too high; 3.4% in changes between like cases, with 67 of 67 the right way; mark met). The marks are our own, and were set beforehand.", "r²SCAN+rVV10's steps are 10% off measured ones in bilayers and 20% in thicker stacks, for BN and dichalcogenides. It puts MoS₂'s above those of WS₂, MoSe₂ and WSe₂, where the one study of all four puts it lowest.", "The LDA has no long-range dispersion. Its binding energies in an early sample of bilayers differ from r²SCAN+rVV10's by 34% (144 cases, mostly below, and 50% at worst).", "Band edges and gaps weren't checked against measurements. These methods' gaps, HSE06's included, are usually under a free layer's quasiparticle gap."], "layers": [{"layer": "MoSi₂N₄", "structure": "of MoSi₂N₄'s type", "r²SCAN+rVV10": {"own_lattice_constant_A": 2.891, "strain_percent": 0.0, "size_of_its_own_step_V": 0.0}}], "each_layer_against_the_one_below": ["parallel", "antiparallel"], "lattice_constant_A": {"r²SCAN+rVV10": 2.891, "rev-vdW-DF2": 2.903, "optB86b-vdW": 2.903, "LDA": 2.878}, "binding_energy_meV_per_A2": {"r²SCAN+rVV10": 28.05, "LDA": 10.51}, "spacings_from_the_bottom_A": {"r²SCAN+rVV10": [2.994, 2.897], "rev-vdW-DF2": [2.994, 2.892], "optB86b-vdW": [2.987, 2.886], "LDA": [3.0, 2.855]}, "potential's_step_mV": {"r²SCAN+rVV10": 130.6, "rev-vdW-DF2": 136.3, "optB86b-vdW": 137.5, "LDA": 135.2, "HSE06-D3(BJ)": 126.6}, "methods_agree_on_its_sign": "yes", "polarisation_pC_per_m": {"r²SCAN+rVV10": 1.156, "rev-vdW-DF2": 1.207, "optB86b-vdW": 1.217, "LDA": 1.197, "HSE06-D3(BJ)": 1.121}, "rise_of_the_mean_potential_at_the_atoms_from_each_layer_to_the_next_mV": {"r²SCAN+rVV10": [133.3, -2.1], "rev-vdW-DF2": [138.2, -0.7], "rev-vdW-DF2 with spin–orbit coupling": [138.1, -0.7], "optB86b-vdW": [139.3, -0.5], "LDA": [137.7, -0.8], "HSE06": [129.1, -2.1]}, "electrons_moved_up_across_each_gap_1e12_per_cm2": {"r²SCAN+rVV10": [-2.63, 0.0]}, "gap_eV": {"r²SCAN+rVV10": 1.763, "rev-vdW-DF2": 1.598, "rev-vdW-DF2 with spin–orbit coupling": 1.594, "optB86b-vdW": 1.599, "LDA": 1.594, "HSE06": 2.242}, "valence_and_conduction_edges_against_the_vacuum_above_eV": {"r²SCAN+rVV10": [-5.324, -3.561], "rev-vdW-DF2": [-5.429, -3.831], "rev-vdW-DF2 with spin–orbit coupling": [-5.43, -3.836], "optB86b-vdW": [-5.389, -3.791], "LDA": [-5.407, -3.813], "HSE06": [-5.735, -3.493]}, "their_places": {"r²SCAN+rVV10": ["Γ, with 87%, 12% and 1% on the layers from the bottom", "K, with 0%, 100% and 0% on the layers from the bottom"], "rev-vdW-DF2 with spin–orbit coupling": ["Γ, with 87%, 12% and 1% on the layers from the bottom", "K, with 0%, 50% and 50% on the layers from the bottom"], "HSE06": ["Γ, with 87%, 12% and 1% on the layers from the bottom", "K, with 0%, 50% and 50% on the layers from the bottom"]}, "r²SCAN+rVV10_structure": {"cell_A": [[2.5036, -1.4454, 0.0], [2.5036, 1.4454, 0.0], [0.0, 0.0, 42.0]], "fractional_positions": {"N": "0.0000 0.0000 0.1814; 0.3333 0.3333 0.2344; 0.3333 0.3333 0.2938; 0.0000 0.0000 0.3468; 0.3333 0.3333 0.4181; 0.6667 0.6667 0.4711; 0.6667 0.6667 0.5305; 0.3333 0.3333 0.5834; 0.6667 0.6667 0.6524; 0.3333 0.3333 0.7054; 0.3333 0.3333 0.7648; 0.6667 0.6667 0.8178", "Si": "0.3333 0.3333 0.1931; 0.3333 0.3333 0.3351; 0.6667 0.6667 0.4298; 0.6667 0.6667 0.5718; 0.3333 0.3333 0.6641; 0.3333 0.3333 0.8061", "Mo": "0.6667 0.6667 0.2641; 0.0000 0.0000 0.5008; 0.0000 0.0000 0.7351"}}, "run_times": ["r²SCAN+rVV10 relaxation in VASP, 3 runs (7 atoms): 217 to 227 s each on 16 vCPUs (AMD EPYC).", "r²SCAN+rVV10 relaxation in VASP, 2 runs (21 atoms): 419 to 1,972 s each on 32 vCPUs (AMD EPYC).", "r²SCAN+rVV10 single point and bands in VASP (21 atoms): 1,269 s on 32 vCPUs (Intel Xeon).", "rev-vdW-DF2 relaxation in VASP, 2 runs (7 atoms): 119 to 238 s each on 8 vCPUs (AMD EPYC).", "rev-vdW-DF2 relaxation in VASP (21 atoms): 704 s on 32 vCPUs (Intel Xeon).", "rev-vdW-DF2 single point and bands in VASP (21 atoms): 407 s on 32 vCPUs (Intel Xeon).", "rev-vdW-DF2 single point and bands with spin–orbit coupling in VASP (21 atoms): 1,777 s on 32 vCPUs (AMD EPYC).", "optB86b-vdW relaxation in VASP, 2 runs (7 atoms): 125 to 247 s each on 8 vCPUs (AMD EPYC).", "optB86b-vdW relaxation in VASP (21 atoms): 861 s on 32 vCPUs (AMD EPYC).", "optB86b-vdW single point and bands in VASP (21 atoms): 374 s on 32 vCPUs (Intel Xeon).", "LDA relaxation in VASP, 2 runs (7 atoms): 103 to 139 s each on 8 vCPUs (AMD EPYC).", "LDA relaxation in VASP (21 atoms): 1,156 s on 32 vCPUs (AMD EPYC).", "LDA single point and bands in VASP (21 atoms): 200 s on 32 vCPUs (Intel Xeon).", "r²SCAN+rVV10 single points with spin in VASP (21 atoms): 1,166 s on 32 vCPUs (AMD EPYC).", "r²SCAN+rVV10 single points of the layers, together and alone, in VASP (21 atoms): 554 s on 32 vCPUs (Intel Xeon).", "HSE06-D3(BJ) single point in VASP (21 atoms): 1,341 s on 32 vCPUs (AMD EPYC)."]}